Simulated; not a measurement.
{"film": "TiSi2", "face": "C54-TiSi₂(131)", "precursor": "Ti(N(CH3)2)2Cl2", "co_reactants": ["SiH3Cl"], "about": "A calculated cycle of thermal atomic layer deposition (ALD), in growth on one face of the film itself, so it says nothing of nucleation on another material. Its values are calculated, and use a measurement only where they say so. The precursor and the process may never have been tried, and volatility wasn't calculated. * marks an adsorbed species, (g) a gas and (s) a solid. Formulas show which atoms are joined, and no multiple bonds.", "caveat": "In rev-vdW-DF2's tests of this slab with Cl, CO and an adatom, a finer k-mesh than the energies' moved an energy of adsorption by up to 0.01 eV (0.8%), a wider cell (where the site was the same) by 0.008 eV (0.5%), and more held layers by 0.01 eV (0.7%), where the percentages are of those energies' mean size. By rev-vdW-DF2's static energies this ending would take up more Si even at the film's Si-poor limit, so a lone fragment here binds to a face that would probably be partly covered. The film is taken to be this form of the crystal, though it may grow in another, or be amorphous.", "series": ["Thermal ALD on C54-TiSi₂(131) with SiH3Cl, in which the metal's precursor changes", "Thermal ALD on C54-TiSi₂(131) from Ti(N(CH3)2)2Cl2, in which the co-reactant changes", "Thermal ALD from Ti(N(CH3)2)2Cl2 and SiH3Cl, in which the film or its face changes"], "conditions": "Ti(N(CH3)2)2Cl2 at 10 Pa for 2 s, then SiH3Cl at 100 Pa for 10 s, each followed by 5 s in vacuum.", "method": {"slab": "The slab was cut from the crystal at rev-vdW-DF2's lattice (a = 4.805, b = 8.267, c = 8.541 Å), and is 7.5 Å thick, with its lowest 50% of atoms held and Si and Ti outermost. In rev-vdW-DF2 its surface energy is 10% above that of the lowest face that was tried, (111), at chemical potentials midway between those of the film's equilibria with its two neighbouring solids.", "dft": "Plane-wave PAW DFT in our DFT code. Each adsorbed fragment and each step was calculated alone on a slab about 11 to 14 Å wide. Learned potentials proposed poses and paths, and rev-vdW-DF2 gave the structures and the adsorbates' harmonic vibrations. r²SCAN+rVV10, optB88-vdW and RPBE are single points on those. optB88-vdW is close kin to rev-vdW-DF2, so their agreement shows little. RPBE has no dispersion, and can leave a molecule unbound on those structures, which acts as a false barrier to its landing, so its kinetics means little for bulky precursors.", "network": "The steps were listed by rule: the loss of each ligand, the scissions of small fragments, chosen transfers of H and of ligands, and the ways to volatile products. A step outside that list may be faster. A metal complex or silane that any of our cycles doses is taken only in the pose in which it lands, even where a step makes it on the face. Some have a form that is lower by 0.2 to about 2 eV, so such a step can be far too slow. A larger ligand breaks down only by the one or two routes that a rough search with the learned potential PET-MAD found easiest, and takes H in one order. That choice matters: for one Ru precursor, adding other cycles' carbon fragments cut the growth 7 to 600 times, and the precursor's own deposition thousands of times.", "rates": "Harmonic transition-state theory, on the adsorbates' own modes less a saddle's lowest, with those under 50 cm⁻¹ raised to that, and ideal gases with their full entropy. There's no tunnelling, and equivalent paths count once. Diffusion and a molecule's landing in its adsorbed state are assumed to have no barrier. An atom joins or leaves a solid, with no barrier, as a bare adatom. On a flat face a lone one usually lies well above the solid, so the last ligand may leave more easily at a real step or island. A metal atom can also do so with one of the face's O, as at a kink, and in a further run with one halogen. Either can give etching, which may or may not be real. Where DFT's layers of a compound film's own elements, or of Al or Zn, gather into islands, atoms also pass straight between those and the solids, which can speed etching as well as growth, though a step's values are a lone adatom's. Other atoms first have to leave theirs.", "simulation": "Our own mean-field rate equations, with 15 sites a nm² and nothing fitted to measurements, ran from the clean face for up to 100 cycles. Residues can go on building up for thousands, so even a growth that isn't marked as still changing may later fall, or stop. By-products never return, one with a metal, Si or B but no C or H leaves no faster than its vapour pressure in that functional allows (where it isn't also a reactant, and the calculated solids and 100 Pa of O2 can make it up; RPBE's is often many powers of ten above the others', and can give false etching), and the face keeps its structure. In a cycle, residues stay on top and block the face, and a solid that their chemical potentials favour is only noted. The precursor was also run by itself, on the steps that all its cycles on this face share, and once more with its metal's carbides, nitrides, oxides and phosphides free to grow and one atomic layer of the film within reach. Any carbon of its own can also become graphite, with no barrier, in a third such run, and in no other. In those three its own O, and its N except on a nitride, are crowded as its other fragments are. No other solid has a surface of its own, so the model can miss the growth of an oxide that ends a real window. The cycles ended sooner only where they repeated exactly, or were very slow to integrate. Any others are marked as still changing if their deposit varied by over 5% plus 0.005 atoms a nm² in the last 30, unless they swing. A swing's mean can depend on the time steps. The metal and each calculated compound of the film's two elements can grow, with no barrier to nucleation or to mixing, though a bare metal atom reaches a compound only through its pure solid, and one atomic layer of the earlier film can react in each cycle, or in the whole of a reactant's run by itself. Many windows rest on that depth. Si or B that nothing takes up stays adsorbed, so its dose limits itself by assumption. Bare foreign adatoms that are under 1e-20 a site name no solid, unless the face also holds islands of them, or bare carbon chains.", "crowding": "A fragment's binding weakens as in DFT's layers of it, or of one with the same two or more atoms other than H, and steeply beyond the densest, which a small cell can make too sharp for a large ligand. Any other, and NH3, is raised by the layer's spreading pressure times its van der Waals footprint, and if it's volatile by at most its binding. Any attraction in DFT's layers is left out, unless single atoms gather into islands. A gas with a calculated vapour pressure counts as volatile above 1e-4 Pa, a sharp switch that can itself start or stop the growth. Only this cycle's own layers lend their curves, so another cycle on this face may crowd the same fragment differently. A molecule that may lie on top of the layer takes almost no room, so one that evaporates slowly can pile up past a layer. A metal complex's saddle is raised as its reactants are, and any other by the mean of its two sides. There are no hydrogen bonds between unlike species, so NH3 and H2O are hindered too much. In 5678 of our rev-vdW-DF2 calculations of a fragment or a saddle in a layer of another, made after this rule was chosen, the mean rise was 0.52 eV, and 0.80 eV by this rule, whose mean error was 0.50 eV (77% of the rises' mean size). 40% of those layers were of O, CO, Cl or F, and 75% on pure metals. A full layer can jam, since a step's products need their whole size in it, which can give a false lack of growth. Growth can be very sensitive to those sizes: making one residue 7% smaller cut one cycle's a hundredfold, and giving fragments that differ only in H their own sizes, in place of one, moved some onsets by over 200 K, in several functionals alike. The model also assumes that H crowds only H, that bare metal atoms crowd only each other, that a co-reactant's own O, N, halogen, Si, B, Al or Zn species crowd only each other (but for O beside a halide or oxide precursor), and that all the rest crowd each other. In DFT's layers those groups do crowd each other. The assumption stands in for a real layer's defects and for reactions on top of it, so the groups' amounts can add up to more than a real face holds. One further run has a single group. Where a layer was calculated in two cells, and its lone fragment binds more strongly in the wider one than in the narrower, that gain is left out, as is any smaller repulsion."}, "checks_against_measurements": ["This model missed our pass mark against published processes (70% of each outcome right, and temperatures within 50 K, better than guessing their median and 75% in order). So did an earlier version, whose cases guided its changes. It ran at its own doses, on flat faces, and is fitted to no case, but wasn't built blind to any. Growth counted, self-limited or not, at any temperature that the paper tried, unless one foreign solid stayed favoured. The figures are rev-vdW-DF2's. Its new cases are too few for a pass. Of 6 processes that grew the metal, it grew it in 3, but all of those are just old cases with one more dose. In 6 that grew an oxide or a nitride, it grew no metal, but nothing else either. For 7 precursors, its temperatures of decomposition were a mean 219 K from the published ones (42% of the absolute temperature; +162 K with its sign), or 120 K (23%; +40 K) if their carbon can become graphite, against 85 K for guessing their median. Many of the published ones are only upper bounds, and one is disputed. On the old cases, which are no test of the changes, it grew the metal in 19 of the 24 that did (RPBE in 4, and rev-vdW-DF2 in 2 if every adsorbate crowds every other), and wrongly in 3 of the 11 that didn't. It was off by 78 K (16%; +58 K) in 18 lowest reported temperatures of growth, against 47 K for guessing, and by 267 K (50%; +255 K) in 8 of decomposition, or 126 K (24%; +37 K) with graphite, against 86 K. Temperatures outside 50 to 650 °C count as those ends, and without graphite 9 of the 15 precursors didn't decompose below 650 °C. Most of the processes that grew the metal burn the ligands of Ru, Rh or Ir, and none confirms the model's growth from a chloride, or of a silicide or an aluminide.", "The model also missed our pass mark on published processes for Co, Cu, Ni, Pt, W and four nitrides, with no silicide or aluminide among them. They were listed beforehand, but the model was then changed after runs on closely related cycles, and a few weren't calculated. In rev-vdW-DF2 it grew the metal in 13 of 15 that did (7 if every adsorbate crowds every other, and 4 in RPBE), though two of those were only a Cu precursor's own decomposition. The count stayed at 13 until more of nitrogen's steps were added, which made it 14, but that came after these results had been seen, so the gain is no test. It grew the metal in just 2 of 12 more that had been set aside as poorer tests. It grew a conducting nitride in 2 of 10 that did, and only from 450 °C. Of 28 that gave an oxide, another nitride or nothing, it wrongly grew the conductor in 11 (4 with that crowding), and nothing in 14. With O₂ or O₃ as the only co-reactant, all 12 processes of Co, Cu, Ni and W really gave oxides, but it gave the metal in 7. It was off by a mean 122 K (23% of the absolute temperature; +89 K with its sign) in 11 lowest reported temperatures of growth, most of all on the nitrides, against 79 K for guessing their median. In 11 temperatures of decomposition, many only bounds and none on Cu or Ni, it was off by 264 K (51%; +264 K), or 135 K (26%; +84 K) with graphite, against 66 K. Those figures count as 650 °C the 2 that didn't grow below that, and the 7 that didn't decompose (1 with graphite).", "Against the tabulated enthalpies of 26 whole reactions of 12 precursors (halides, carbonyls and RuO₄), for each molecule of precursor, the mean absolute error was 1.57 eV (47% of the mean size) in rev-vdW-DF2, 1.59 (47%) in r²SCAN+rVV10, 1.94 (57%) in optB88-vdW and 1.76 (52%) in RPBE. Every one was too far uphill in every method, so the methods' spread doesn't show this error. VASP repeated three of them in all but RPBE, and was a further 0.05 to 0.36 eV uphill (2% to 13% of the error). In rev-vdW-DF2, 93 differences between them of over 0.3 eV (5.1 on average) were 15% off, and 95% had the right sign. So rev-vdW-DF2 missed our pass mark (0.5 eV and 15%). For 3 that burn two precursors' ligands, the mean absolute error was 5.53 eV (8.9% of the mean size) in rev-vdW-DF2, 4.46 (7.1%) in r²SCAN+rVV10, 5.67 (9.1%) in optB88-vdW and 4.88 (7.8%) in RPBE. So rev-vdW-DF2 missed our pass mark (the same).", "Against 15 barriers of small molecules on Ru, Rh, Ir and NiAl, derived from measurements (three are those of functionals that match molecular beams, one of them RPBE), the mean absolute error was 0.41 eV (46% of the mean size) in rev-vdW-DF2, 0.50 (55%) in r²SCAN+rVV10, 0.35 (39%) in optB88-vdW and 0.16 (18%) in RPBE. On average rev-vdW-DF2 put the 7 from the gas 0.56 eV (77%) too low, the 5 splittings on the surface 0.29 eV (31%) too low and the 3 recombinations 0.28 eV (22%) too high. In rev-vdW-DF2, 29 differences between them of over 0.2 eV (0.87 on average) were 58% off, and 86% had the right sign. So rev-vdW-DF2 missed our pass mark (0.2 eV and 25%, with differences under 50% off and 85% right in sign). RPBE met it. Trends between faces are barely tested. No measured case had a halogen, a precursor or a large ligand, or was on Mo or a silicide.", "Against 9 binding energies of H, O and small molecules on Ru, Rh and Ir, derived from measurements, the mean absolute error was 0.33 eV (29% of the mean size) in rev-vdW-DF2, 0.49 (43%) in r²SCAN+rVV10, 0.33 (29%) in optB88-vdW and 0.29 (25%) in RPBE. In rev-vdW-DF2, all of them were too strong. RPBE's error is mostly that of NH₃ and two alkanes, which it binds too weakly or not at all. In rev-vdW-DF2, 7 differences between them of over 0.2 eV (0.61 on average) were 25% off, and 100% had the right sign. So rev-vdW-DF2 missed our pass mark (0.2 eV and 25%, with differences under 50% off and 85% right in sign). Trends between faces are barely tested. No measured case had a halogen, a precursor or a large ligand, or was on Mo or a compound."], "this_network": {"fragments": 80, "steps": {"with a saddle": 124, "with no saddle on their lowest proposed path": 3, "with an estimated top": 2, "dropped, since a fragment of theirs falls apart by itself": 3, "left out for want of a value": 1}, "layers": 18, "left_out": ["SiCl* + H* → HCl* + Si*"]}, "how_steps_are_given": "Each functional's list is the reaction energy and the barrier (electronic, in eV), and log10 of the rate constant per second at 200, 300 and 400 °C. All are for the bare face, and count from reactants that lie apart, so crowding changes them. A rate is the constant times each reactant's coverage, and a landing's is for one site at its dose's pressure. The bonds and the prefactor are rev-vdW-DF2's, and the prefactor goes with the electronic barrier at 300 °C. The lists of fastest steps rank only scissions, chosen transfers and desorption, and not additions or most other reverse steps, which may be faster.", "cycle": {"simulation": "rev-vdW-DF2's at 525 °C", "outcome": "self-limited growth, with solid SiC favoured; the precursor by itself deposits more if its residues can form TiC", "its last cycle's balance for each Ti atom, to two figures, without traces but with side reactions, which an endless supply of gas can make huge": "1.1 Ti(N(CH3)2)2Cl2(g) + 4.9 SiH3Cl(g) → TiSi2(s) + 0.097 TiCl4(g) + 2.1 CH3NCH2(g) + 2.9 SiCl2(g) + 0.066 HCN(g) + 8.2 H2(g) + 0.86 HCl(g)", "route": "One closed route along that cycle's net flows, for one unit of TiSi2. Others run beside it, so its net reaction needn't be the balance.", "net": {"reaction": "Ti(N(CH3)2)2Cl2(g) + 6 SiH3Cl(g) → TiSi2(s) + 2 CH3NCH2(g) + 4 SiCl2(g) + 10 H2(g)", "electronic energy, and free energy at 200, 300 and 400 °C with each gas at 1 bar, in eV": {"rev-vdW-DF2": [7.83, 1.69, 0.59, -0.53], "r²SCAN+rVV10": [9.72, 3.57, 2.47, 1.35], "optB88-vdW": [8.38, 2.24, 1.13, 0.02], "RPBE": [7.79, 1.65, 0.55, -0.57]}, "agreement": "The functionals agree on the sign at 300 °C, where they differ by up to 1.92 eV, or 162% of its mean size.", "by_other_methods": {"about": "Enthalpy at 298 K, partly from measurement. The gases and the solid's free atoms are in each method, in Gaussians, with rev-vdW-DF2's vibrations. The atoms condense by their elements' measured enthalpies of sublimation (CRC Handbook, 2000), and a compound forms from its elements in rev-vdW-DF2. It has no spin–orbit coupling, whose lowering of a heavy atom would put deposition further downhill. No rate or simulation uses it. Against the tabulated enthalpies of 12 reductions of gaseous halides and oxides by H₂, the mean absolute error was 0.46 eV (20% of the mean size) in ωB97M-V, 0.55 (23%) in ωB97M(2) and 0.35 (15%) in CCSD(T). So ωB97M-V missed our pass mark (0.5 eV and 15%). On the 26 reactions by which the slabs' methods were checked, the mean absolute error was 0.72 eV (21% of the mean size) in ωB97M-V, 0.85 (25%) in ωB97M(2) and 0.32 (9.4%) in CCSD(T). On the 3 that burn ligands, the mean absolute error was 1.68 eV (2.7% of the mean size) in ωB97M-V, 1.68 (2.7%) in ωB97M(2) and 0.32 (2.1%) in CCSD(T) (on the 1 that gave a value). No scored case had Rh or Ir.", "enthalpy_at_25_°C_eV": {"CCSD(T)": 7.76, "ωB97M-V": 7.01, "ωB97M(2)": 7.76}}}, "doses": [{"dose": "Ti(N(CH3)2)2Cl2", "sum": "Ti(N(CH3)2)2Cl2(g) + 3 Si* → TiSi2(s) + 2 CH3NCH2(g) + SiCl2(g) + H2(g)", "steps": [{"step": "Ti(N(CH3)2)2Cl2(g) → Ti(N(CH3)2)2Cl2*", "rev-vdW-DF2": [-3.3, 0.0, 3.7, 3.7, 3.7], "r²SCAN+rVV10": [-3.55, 0.0, 3.7, 3.7, 3.7], "optB88-vdW": [-3.34, 0.0, 3.7, 3.7, 3.7], "RPBE": [-0.91, 0.0, 3.7, 2.7, 1.7]}, {"step": "Ti(N(CH3)2)2Cl2* → Ti(N(CH3)2)2Cl* + Cl*", "rev-vdW-DF2": [-0.9, 0.52, 7.9, 8.9, 9.6], "r²SCAN+rVV10": [-0.91, 0.64, 6.6, 7.8, 8.7], "optB88-vdW": [-0.98, 0.49, 8.2, 9.1, 9.7], "RPBE": [-1.3, 0.33, 10.0, 10.6, 11.0], "bonds_at_the_saddle": "Ti–Cl 2.82 Å", "log10_prefactor": 13.4}, {"step": "Ti(N(CH3)2)2Cl* → Ti(N(CH3)2)2* + Cl*", "rev-vdW-DF2": [0.02, 0.93, 4.1, 5.8, 6.9], "r²SCAN+rVV10": [0.1, 1.02, 3.1, 5.0, 6.3], "optB88-vdW": [0.06, 0.95, 3.9, 5.6, 6.8], "RPBE": [-0.01, 0.75, 6.0, 7.4, 8.3], "bonds_at_the_saddle": "Ti–Cl 3.86 Å", "log10_prefactor": 13.9}, {"step": "Ti(N(CH3)2)2* → Ti(CH3NCH2)(N(CH3)2)* + H*", "rev-vdW-DF2": [0.17, 0.48, 8.2, 8.8, 9.3], "r²SCAN+rVV10": [0.2, 0.53, 7.6, 8.3, 8.9], "optB88-vdW": [0.17, 0.55, 7.4, 8.2, 8.8], "RPBE": [0.21, 0.66, 6.2, 7.2, 7.9], "bonds_at_the_saddle": "C–H 1.77 Å", "log10_prefactor": 13.0}, {"step": "Ti(CH3NCH2)(N(CH3)2)* → Ti(N(CH3)2)* + CH3NCH2*", "rev-vdW-DF2": [0.89, 1.59, -4.1, -1.2, 0.8], "r²SCAN+rVV10": [0.96, 1.82, -6.5, -3.2, -0.9], "optB88-vdW": [0.96, 1.65, -4.8, -1.8, 0.3], "RPBE": [1.04, 1.82, -6.5, -3.2, -0.9], "bonds_at_the_saddle": "Ti–N 2.77 Å", "log10_prefactor": 12.8}, {"step": "Ti(N(CH3)2)* → Ti(CH3NCH2)* + H*", "rev-vdW-DF2": [0.27, 0.58, 7.7, 8.6, 9.2], "r²SCAN+rVV10": [0.29, 0.6, 7.5, 8.4, 9.0], "optB88-vdW": [0.28, 0.64, 7.1, 8.0, 8.7], "RPBE": [0.26, 0.63, 7.2, 8.1, 8.8], "bonds_at_the_saddle": "C–H 1.53 Å", "log10_prefactor": 13.7}, {"step": "Ti(CH3NCH2)* → Ti* + CH3NCH2*", "note": "Its lowest proposed path had no saddle. Any further barrier is the height of a pose on that path over the lowest one.", "rev-vdW-DF2": [0.35, 0.7, 5.8, 7.1, 8.1], "r²SCAN+rVV10": [0.35, 0.72, 5.6, 7.0, 8.0], "optB88-vdW": [0.38, 0.69, 5.8, 7.2, 8.2], "RPBE": [0.56, 0.78, 5.0, 6.5, 7.5], "log10_prefactor": 13.3}, {"step": "CH3NCH2* → CH3NCH2(g)", "times": "2", "rev-vdW-DF2": [2.22, 2.22, -4.5, -0.5, 2.2], "r²SCAN+rVV10": [2.39, 2.39, -6.3, -2.0, 0.9], "optB88-vdW": [2.22, 2.22, -4.5, -0.5, 2.2], "RPBE": [1.25, 1.25, 5.9, 8.0, 9.5], "log10_prefactor": 19.0}, {"step": "Cl* + Si* → SiCl*", "rev-vdW-DF2": [1.02, 1.03, 1.0, 3.0, 4.3], "r²SCAN+rVV10": [0.97, 0.98, 1.5, 3.3, 4.6], "optB88-vdW": [1.07, 1.07, 0.5, 2.6, 4.0], "RPBE": [0.91, 0.93, 2.1, 3.8, 5.1], "bonds_at_the_saddle": "Si–Cl 2.11 Å", "log10_prefactor": 12.0}, {"step": "SiCl* + Cl* → SiCl2*", "rev-vdW-DF2": [0.21, 0.23, 9.3, 9.7, 10.0], "r²SCAN+rVV10": [0.21, 0.23, 9.2, 9.7, 10.0], "optB88-vdW": [0.27, 0.27, 8.8, 9.3, 9.7], "RPBE": [0.42, 0.43, 7.2, 8.0, 8.5], "bonds_at_the_saddle": "Si–Cl 2.56 Å", "log10_prefactor": 11.7}, {"step": "SiCl2* → SiCl2(g)", "rev-vdW-DF2": [3.43, 3.43, -18.3, -12.2, -7.9], "r²SCAN+rVV10": [3.86, 3.86, -23.0, -16.0, -11.1], "optB88-vdW": [3.34, 3.34, -17.4, -11.4, -7.2], "RPBE": [2.53, 2.53, -8.8, -4.3, -1.1], "log10_prefactor": 18.0}, {"step": "2 H* → H2*", "rev-vdW-DF2": [0.09, 0.53, 7.7, 8.7, 9.4], "r²SCAN+rVV10": [0.08, 0.51, 8.0, 8.9, 9.5], "optB88-vdW": [0.07, 0.58, 7.2, 8.2, 9.0], "RPBE": [0.02, 0.5, 8.0, 8.9, 9.6], "bonds_at_the_saddle": "H–H 1.12 Å", "log10_prefactor": 13.3}, {"step": "H2* → H2(g)", "rev-vdW-DF2": [0.39, 0.39, 10.4, 10.9, 11.3], "r²SCAN+rVV10": [0.43, 0.43, 9.9, 10.5, 11.0], "optB88-vdW": [0.38, 0.38, 10.4, 11.0, 11.3], "RPBE": [0.17, 0.17, 12.7, 12.8, 12.9], "log10_prefactor": 14.3}, {"step": "Ti* → Ti(s)", "reaction_energy_eV": {"rev-vdW-DF2": -0.28, "r²SCAN+rVV10": -0.21, "optB88-vdW": -0.27, "RPBE": -0.27}}, {"step": "1/2 Ti(s) + Si* → 1/2 TiSi2(s)", "times": "2", "reaction_energy_eV": {"rev-vdW-DF2": -0.21, "r²SCAN+rVV10": -0.22, "optB88-vdW": -0.13, "RPBE": -0.18}}]}, {"dose": "SiH3Cl", "sum": "6 SiH3Cl(g) → 3 SiCl2(g) + 9 H2(g) + 3 Si*", "steps": [{"step": "SiH3Cl(g) → SiH3Cl*", "times": "6", "rev-vdW-DF2": [-1.58, 0.0, 5.0, 5.0, 4.9], "r²SCAN+rVV10": [-1.61, 0.0, 5.0, 5.0, 4.9], "optB88-vdW": [-1.51, 0.0, 5.0, 5.0, 4.9], "RPBE": [-0.7, 0.0, 5.0, 5.0, 4.9]}, {"step": "SiH3Cl* → SiH2Cl* + H*", "times": "6", "rev-vdW-DF2": [-0.27, 0.02, 13.0, 13.1, 13.1], "r²SCAN+rVV10": [-0.38, 0.01, 13.0, 13.1, 13.1], "optB88-vdW": [-0.2, 0.03, 13.0, 13.0, 13.0], "RPBE": [-0.37, 0.01, 13.0, 13.1, 13.1], "bonds_at_the_saddle": "Si–H 1.91 Å", "log10_prefactor": 13.2}, {"step": "SiH2Cl* → SiHCl* + H*", "times": "6", "rev-vdW-DF2": [-0.27, 0.35, 10.2, 10.8, 11.2], "r²SCAN+rVV10": [-0.26, 0.39, 9.8, 10.4, 10.9], "optB88-vdW": [-0.25, 0.38, 9.9, 10.5, 10.9], "RPBE": [-0.1, 0.35, 10.2, 10.8, 11.2], "bonds_at_the_saddle": "Si–H 2.16 Å", "log10_prefactor": 13.9}, {"step": "SiHCl* → SiCl* + H*", "times": "6", "note": "In DFT further bonds parted beyond its top.", "rev-vdW-DF2": [0.33, 0.37, 9.5, 10.2, 10.6], "r²SCAN+rVV10": [0.37, 0.49, 8.3, 9.2, 9.8], "optB88-vdW": [0.33, 0.38, 9.4, 10.1, 10.5], "RPBE": [0.2, 0.4, 9.2, 9.9, 10.4], "bonds_at_the_saddle": "Si–H 2.22 Å", "log10_prefactor": 13.4}, {"step": "SiCl* → Cl* + Si*", "times": "3", "rev-vdW-DF2": [-1.02, 0.01, 12.1, 12.1, 12.1], "r²SCAN+rVV10": [-0.97, 0.02, 12.0, 12.0, 12.0], "optB88-vdW": [-1.07, 0.01, 12.1, 12.1, 12.1], "RPBE": [-0.91, 0.02, 12.0, 12.0, 12.1], "bonds_at_the_saddle": "Si–Cl 2.11 Å", "log10_prefactor": 12.2}, {"step": "SiCl* + Cl* → SiCl2*", "times": "3", "values": "as above"}, {"step": "SiCl2* → SiCl2(g)", "times": "3", "values": "as above"}, {"step": "2 H* → H2*", "times": "9", "values": "as above"}, {"step": "H2* → H2(g)", "times": "9", "values": "as above"}]}]}, "competing_reactions": {"fastest_steps_of_each_reactant_and_ligand": {"Ti(N(CH3)2)2Cl2*": [{"step": "Ti(N(CH3)2)2Cl2* → Ti(N(CH3)2)2Cl* + Cl*", "values": "as above"}, {"step": "Ti(N(CH3)2)2Cl2* → Ti(N(CH3)2)Cl2* + N(CH3)2*", "rev-vdW-DF2": [-0.84, 0.45, 8.0, 8.8, 9.4], "r²SCAN+rVV10": [-0.79, 0.48, 7.7, 8.6, 9.2], "optB88-vdW": [-0.86, 0.45, 8.0, 8.8, 9.4], "RPBE": [-1.3, 0.45, 8.0, 8.8, 9.4], "bonds_at_the_saddle": "Ti–N 2.80 Å", "log10_prefactor": 12.8}, {"step": "Ti(N(CH3)2)2Cl2* → Ti(CH3NCH2)(N(CH3)2)Cl2* + H*", "rev-vdW-DF2": [-0.11, 0.97, 5.2, 6.7, 7.8], "r²SCAN+rVV10": [-0.05, 1.14, 3.3, 5.2, 6.5], "optB88-vdW": [-0.08, 1.02, 4.6, 6.2, 7.4], "RPBE": [0.04, 1.02, 4.7, 6.3, 7.4], "bonds_at_the_saddle": "C–H 2.03 Å", "log10_prefactor": 15.2}, {"step": "Ti(N(CH3)2)2Cl2* → Ti(N(CH3)2)2Cl2(g)", "rev-vdW-DF2": [3.3, 3.3, -12.9, -6.9, -2.7], "r²SCAN+rVV10": [3.55, 3.55, -15.6, -9.2, -4.7], "optB88-vdW": [3.34, 3.34, -13.3, -7.3, -3.0], "RPBE": [0.91, 0.91, 12.6, 13.1, 13.1], "log10_prefactor": 22.1}], "SiH3Cl*": [{"step": "SiH3Cl* → SiH2Cl* + H*", "values": "as above"}, {"step": "SiH3Cl* → SiH3* + Cl*", "rev-vdW-DF2": [-1.11, 0.21, 10.6, 11.0, 11.2], "r²SCAN+rVV10": [-1.25, 0.2, 10.7, 11.0, 11.3], "optB88-vdW": [-1.12, 0.19, 10.8, 11.1, 11.4], "RPBE": [-1.19, 0.2, 10.6, 11.0, 11.3], "bonds_at_the_saddle": "Si–Cl 3.07 Å", "log10_prefactor": 12.8}, {"step": "SiH3Cl* → SiH3Cl(g)", "rev-vdW-DF2": [1.58, 1.58, -0.1, 2.8, 4.7], "r²SCAN+rVV10": [1.61, 1.61, -0.4, 2.5, 4.5], "optB88-vdW": [1.51, 1.51, 0.7, 3.4, 5.2], "RPBE": [0.7, 0.7, 9.3, 10.5, 11.3], "log10_prefactor": 16.7}], "N(CH3)2*": [{"step": "N(CH3)2* → CH3NCH2* + H*", "rev-vdW-DF2": [-0.03, 1.08, 1.3, 3.1, 4.3], "r²SCAN+rVV10": [-0.08, 1.05, 1.7, 3.4, 4.6], "optB88-vdW": [0.04, 1.2, 0.1, 2.1, 3.4], "RPBE": [0.3, 1.47, -2.8, -0.4, 1.4], "bonds_at_the_saddle": "C–H 1.64 Å", "log10_prefactor": 12.6}]}, "the_precursor_alone": {"about": "One dose and purge of the precursor on the clean face at 400 °C, in rev-vdW-DF2's simulation.", "gases_given_off_less_taken_up_per_nm2": {"H2(g)": 7.2, "CH3NCH2(g)": 5.1, "Ti(N(CH3)2)2Cl2(g)": -4.7, "HCN(g)": 1.8, "TiCl4(g)": 0.43, "HN(CH3)2(g)": 0.076, "HCl(g)": 0.024}, "left_on_each_nm2": {"TiCl3*": 2.4, "SiN(CH3)2*": 2.3, "Si*": 1.1, "C2*": 0.98, "TiCl2*": 0.27, "N*": 0.091}, "one_of_its_routes": "1/3 TiSi2(s) + Ti(N(CH3)2)2Cl2(g) → 2/3 TiSi(s) + 2/3 TiCl3* + 2 CH3NCH2(g) + H2(g)", "steps": [{"step": "Ti(N(CH3)2)2Cl2(g) → Ti(N(CH3)2)2Cl2*", "values": "as above"}, {"step": "Ti(N(CH3)2)2Cl2* → Ti(N(CH3)2)2Cl* + Cl*", "times": "1/3", "values": "as above"}, {"step": "Ti(N(CH3)2)2Cl2* → Ti(N(CH3)2)Cl2* + N(CH3)2*", "times": "2/3", "values": "as above"}, {"step": "Ti(N(CH3)2)2Cl* → Ti(N(CH3)2)2* + Cl*", "times": "1/3", "values": "as above"}, {"step": "Ti(N(CH3)2)2* → Ti(CH3NCH2)(N(CH3)2)* + H*", "times": "1/3", "values": "as above"}, {"step": "Ti(CH3NCH2)(N(CH3)2)* → Ti(N(CH3)2)* + CH3NCH2*", "times": "1/3", "values": "as above"}, {"step": "Ti(N(CH3)2)Cl2* → TiCl2* + N(CH3)2*", "times": "2/3", "rev-vdW-DF2": [0.22, 1.15, -0.6, 1.6, 3.1], "r²SCAN+rVV10": [0.33, 1.26, -1.8, 0.6, 2.2], "optB88-vdW": [0.21, 1.14, -0.5, 1.6, 3.1], "RPBE": [0.06, 1.25, -1.6, 0.7, 2.3], "bonds_at_the_saddle": "Ti–N 2.90 Å", "log10_prefactor": 11.6}, {"step": "Ti(N(CH3)2)* → Ti(CH3NCH2)* + H*", "times": "1/3", "values": "as above"}, {"step": "Ti(CH3NCH2)* → Ti* + CH3NCH2*", "times": "1/3", "values": "as above"}, {"step": "N(CH3)2* → CH3NCH2* + H*", "times": "4/3", "values": "as above"}, {"step": "CH3NCH2* → CH3NCH2(g)", "times": "2", "values": "as above"}, {"step": "TiCl2* + Cl* → TiCl3*", "times": "2/3", "rev-vdW-DF2": [0.17, 0.89, 2.9, 4.5, 5.7], "r²SCAN+rVV10": [0.11, 0.93, 2.4, 4.1, 5.4], "optB88-vdW": [0.17, 0.94, 2.3, 4.0, 5.3], "RPBE": [0.16, 1.04, 1.3, 3.2, 4.6], "bonds_at_the_saddle": "Ti–Cl 3.29 Å", "log10_prefactor": 12.3}, {"step": "2 H* → H2*", "values": "as above"}, {"step": "H2* → H2(g)", "values": "as above"}, {"step": "Ti* → Ti(s)", "times": "1/3", "values": "as above"}, {"step": "TiSi2(s) → TiSi(s) + Si*", "times": "2/3", "reaction_energy_eV": {"rev-vdW-DF2": -0.51, "r²SCAN+rVV10": -0.6, "optB88-vdW": -0.61, "RPBE": -0.53}}, {"step": "1/2 Ti(s) + Si* → 1/2 TiSi2(s)", "times": "2/3", "values": "as above"}]}, "by_thermodynamics": {"about": "Each reactant's most favourable overall reaction by itself or with the film, whatever its rate, among the calculated solids and this network's gases, by rev-vdW-DF2's free energy at 300 °C.", "Ti(N(CH3)2)2Cl2": {"reaction": "11/6 TiSi2(s) + Ti(N(CH3)2)2Cl2(g) → 11/3 SiC(s) + 1/3 TiC(s) + 2 TiN(s) + 1/2 TiCl4(g) + 6 H2(g)", "electronic energy, and free energy at 200, 300 and 400 °C with each gas at 1 bar, in eV": {"rev-vdW-DF2": [-4.0, -7.86, -8.39, -8.93], "r²SCAN+rVV10": [-4.29, -8.15, -8.68, -9.22], "optB88-vdW": [-4.66, -8.53, -9.05, -9.59], "RPBE": [-1.67, -5.54, -6.07, -6.61]}, "agreement": "The functionals agree on the sign at 300 °C, where they differ by up to 2.98 eV, or 37% of its mean size."}, "SiH3Cl": {"reaction": "1/4 TiSi2(s) + SiH3Cl(g) → 3/2 Si(s) + 1/4 TiCl4(g) + 3/2 H2(g)", "electronic energy, and free energy at 200, 300 and 400 °C with each gas at 1 bar, in eV": {"rev-vdW-DF2": [-0.28, -0.62, -0.68, -0.75], "r²SCAN+rVV10": [-0.23, -0.58, -0.64, -0.7], "optB88-vdW": [-0.35, -0.69, -0.76, -0.82], "RPBE": [-0.1, -0.44, -0.5, -0.57]}, "agreement": "The functionals agree on the sign at 300 °C, where they differ by up to 0.26 eV, or 40% of its mean size."}}, "decomposition_in_the_gas": {"method": "Single points in Gaussian bases in our DFT code, on PBE0-D3(BJ) structures, for the single steps that a search with the learned potential OrbMol-v2 found likeliest. Saddles have transition-state theory's rates, and bonds that break without one a ceiling, from rejoining at every collision. The rates are for 10 Pa of the vapour in 100 Pa of N2, and are forward ones alone, so less is lost where the products rejoin. Surfaces, chains and routes of several steps aren't counted, and can be far faster. Against 5 measured rates of silanes' and aluminium alkyls' eliminations at high pressure, the rates were off by a mean factor of 18.1 in ωB97M-V, 19.8 in PBE0-D3(BJ) and 86.0 in r²SCAN-D4. As free-energy barriers, in ωB97M-V, 8 differences between them of over 0.2 eV (0.68 on average) were 29% off, and 100% had the right sign. So ωB97M-V missed our pass mark (tenfold, with differences under 50% off and 85% right in sign). No transition metal's rate was checked, nor the slowing at low pressure. These rates aren't in the simulation.", "Ti(N(CH3)2)2Cl2": {"fastest_at_400_°C": "Ti(N(CH3)2)2Cl2 → Ti(CH3NCH2)Cl2 + HN(CH3)2", "log10 of the calculated channels' forward rate per second at 200, 300 and 400 °C": {"ωB97M-V": [-5.5, -2.4, -0.1], "PBE0-D3(BJ)": [-4.7, -1.2, 0.9], "r²SCAN-D4": [-6.1, -1.7, 0.5], "ωB97M(2)": [-5.4, -2.3, -0.1], "CCSD(T)": [-5.7, -2.2, 0.0]}}, "SiH3Cl": {"fastest_at_400_°C": "SiH3Cl → SiHCl + H2", "log10 of the calculated channels' forward rate per second at 200, 300 and 400 °C": {"ωB97M-V": [-16.1, -11.2, -7.7], "PBE0-D3(BJ)": [-14.9, -10.2, -6.9], "r²SCAN-D4": [-14.4, -9.8, -6.6], "ωB97M(2)": [-17.2, -12.1, -8.5], "CCSD(T)": [-16.5, -11.5, -8.0]}}}}, "simulated_growth": {"about": "Simulated every 25 °C. Growth is the metal's atoms a nm² in the last cycle, and counts from 0.15. It's unlimited, as in chemical vapour deposition, if it's over 30 or if a dose of the precursor by itself still deposits over a quarter as much after 200 to 1,900 s of it, on the shared steps, which lack any traps or routes that this cycle's add. That deposit may then still be changing, by tenfold or more. What one reactant deposits otherwise is named at about that share, and etching is a net loss of the metal. Such rates assume an endless supply of gas. Self-limited growth needn't be saturated, since the cycle may clear the residues that stop a reactant by itself. A window is where growth is self-limited, the metal's share of the deposit is within 9 at.% of the film's, the precursor doesn't go on depositing with its residues, and no foreign solid is named. One is named only if it's favoured at the end of every dose (in unlimited growth, of the precursor's), among the elements and the incomplete set of compounds, nearly all binary, that were calculated. The face also has to hold over one atom a nm² of each of its foreign elements, even if only in whole ligands, so a solid may be favoured within a window too. Of several, the one that gains most for each of its atoms is named, though another may be more stable. All four functionals put every checked deposition from a halide, a carbonyl or RuO4 too far uphill, by about half of its enthalpy's mean size, so a lack of growth, or etching, may be false even where they agree.", "doubt": "Any metal from the precursor by itself grows at this compound face's rates, though it would soon cover the face, so such growth may be false. The precursor's carbon has no sink in the model's main runs, so any that stays shuts the face, and limits the growth by assumption. A lack of deposition by the precursor alone, or a window's upper end, is therefore no sign that it's stable. In the other limit, if its carbon can also become graphite with no barrier, which may be too easy, the precursor alone first goes on depositing at 500 °C in rev-vdW-DF2. Only bare C atoms and chains become graphite, so any other fragments can jam the face, and delay that by over 100 K. Near or below the simulated amounts of Si*, DFT's layers rebuild the face or react, so their saturation is unsure, and a real face may go on reacting.", "rev-vdW-DF2": {"outcomes": {"50 to 475 °C": "no growth of TiSi2, with solid SiC favoured", "500 °C": "no growth of TiSi2, with solid SiC favoured; the precursor by itself deposits more if its residues can form TiC", "525 to 650 °C": "self-limited growth, with solid SiC favoured; the precursor by itself deposits more if its residues can form TiC"}, "°C": [100, 150, 200, 250, 300, 350, 400], "Ti in a cycle": [0, 0, 0, 0, 0.02, 0.075, 0.067], "Si in a cycle": [0, 0, 0, 0, 0.04, 0.15, 0.13], "Ti from the precursor alone, with no sink for its carbon": [0, 0, 0, 0.0061, 0.013, 0, 0], "Ti from the precursor alone, if its residues can form solids, and its carbon graphite, with no barrier": [0, 0, 0, 0.0068, 0.027, 0, 0], "still_changing_in_the_last_cycle": "350 to 625 °C", "earlier_cycles_that_did_grow_where_the_last_doesn't,_if_ten_or_more": {"375 °C": 79, "400 °C": 69}, "C left in broken ligands by its first dose": [4.6, 4.8, 7.0, 8.0, 8.1, 7.0, 6.6], "at_400_°C_where_the_cycles_give_no_growth": {"left_on_each_nm2": {"Si*": 17, "C2*": 7.4, "N*": 0.94}, "most_limiting_step": "None was confirmed. Making Ti(N(CH3)2)2Cl2* → Ti(N(CH3)2)2Cl* + Cl* ten times faster both ways raises the growth a few cycles later from 0.058 to 0.1, the most of 32 tried that pile up no residue, but that gain fades. Over the last 20 of 200 more cycles the mean growth is 0.01 with that haste, and 0.011 without. No other step was followed so long."}}, "r²SCAN+rVV10": {"outcomes": {"50 to 550 °C": "no growth of TiSi2, with solid SiC favoured", "575 to 650 °C": "no growth of TiSi2, with solid SiC favoured; the precursor by itself deposits more if its residues can form TiC"}, "°C": [100, 150, 200, 250, 300, 350, 400], "Ti in a cycle": [0, 0, 0, 0, 0, 0.013, 0.016], "Si in a cycle": [0, 0, 0, 0, 0.0051, 0.026, 0.032], "Ti from the precursor alone, with no sink for its carbon": [0, 0, 0, 0, 0, 0.029, 0.007], "Ti from the precursor alone, if its residues can form solids, and its carbon graphite, with no barrier": [0, 0, 0, 0, 0, 0.024, 0.08], "still_changing_in_the_last_cycle": "375 to 425 and 600 to 650 °C", "C left in broken ligands by its first dose": [4.7, 4.7, 5.2, 7.2, 7.9, 8.0, 7.6], "at_400_°C_where_the_cycles_give_no_growth": {"left_on_each_nm2": {"Si*": 17, "C2*": 5.9, "N*": 3.7, "TiCl3*": 0.11}, "most_limiting_step": "None was found within a few cycles, but making CH3NCH2* → CH3NCH2(g) ten times faster both ways helps later. Over the last 20 of 200 more cycles the mean growth is 0.0062 with that haste, and 0.00036 without. No other step was followed so long."}}, "optB88-vdW": {"outcomes": {"50 to 425 °C": "no growth of TiSi2, with solid SiC favoured", "450 to 475 °C": "self-limited growth, with solid SiC favoured", "500 to 600 °C": "self-limited growth, with solid C favoured", "625 °C": "self-limited growth, with solid C favoured; the precursor by itself deposits more if its residues can form TiC", "650 °C": "self-limited growth, with solid C favoured; a dose converts or removes nearly all of the main solid within reach, so the amounts may depend on that assumed depth; the precursor by itself deposits more if its residues can form TiC"}, "°C": [100, 150, 200, 250, 300, 350, 400], "Ti in a cycle": [0, 0, 0, 0, 0.01, 0.045, 0.1], "Si in a cycle": [0, 0, 0, 0, 0.02, 0.089, 0.2], "Ti from the precursor alone, with no sink for its carbon": [0, 0, 0, 0, 0.029, 0, 0], "the same if its residues can form solids": [0, 0, 0, 0, 0.024, 0.081, 0.0056], "Ti from the precursor alone, if its residues can form solids, and its carbon graphite, with no barrier": [0, 0, 0, 0, 0.021, 0.051, 0.0056], "still_changing_in_the_last_cycle": "350 to 450 °C", "earlier_cycles_that_did_grow_where_the_last_doesn't,_if_ten_or_more": {"375 °C": 39, "400 °C": 81}, "C left in broken ligands by its first dose": [4.5, 4.8, 7.7, 7.5, 7.5, 7.1, 5.7], "at_400_°C_where_the_cycles_give_no_growth": {"left_on_each_nm2": {"Si*": 17, "C2*": 6.8, "N*": 1.9}, "most_limiting_step": "Ti(CH3NCH2)(N(CH3)2)* → Ti(N(CH3)2)* + CH3NCH2*, in the dose and purge of Ti(N(CH3)2)2Cl2. Its barrier on the bare face is 1.65 eV. Made ten times faster both ways, it raises the growth a few cycles later from 0.082 to 0.16, the most of 31 tried that pile up no residue. Over the last 20 of 200 more cycles the mean growth is 0.035 with that haste, and 0.0042 without."}}, "RPBE": {"outcomes": {"50 to 525 °C": "no growth of TiSi2", "550 to 650 °C": "no growth of TiSi2, with solid SiC favoured"}, "°C": [100, 150, 200, 250, 300, 350, 400], "Ti in a cycle": [0, 0, 0, 0, 0.0079, 0.018, 0.026], "Si in a cycle": [0, 0, 0, 0, 0.016, 0.036, 0.052], "Ti from the precursor alone, with no sink for its carbon": [0, 0, 0, 0, 0, 0.013, 0.0064], "Ti from the precursor alone, if its residues can form solids, and its carbon graphite, with no barrier": [0, 0, 0, 0, 0, 0.013, 0.0066], "still_changing_in_the_last_cycle": "550 to 650 °C", "C left in broken ligands by its first dose": [1.5, 1.4, 1.2, 1.1, 0.97, 0.81, 0.41], "at_400_°C_where_the_cycles_give_no_growth": {"left_on_each_nm2": {"Si*": 14, "Cl*": 1.1, "C2*": 0.26, "N*": 0.11}, "most_limiting_step": "Ti(N(CH3)2)2Cl2* → Ti(N(CH3)2)2Cl* + Cl*, in the dose and purge of Ti(N(CH3)2)2Cl2. Its barrier on the bare face is 0.33 eV. Made ten times faster both ways, it raises the growth a few cycles later from 0.026 to 0.13, the most of 28 tried that pile up no residue. Over the last 20 of 200 more cycles the mean growth is 0.095 with that haste, and 0.021 without."}}, "rev-vdW-DF2, if every adsorbate crowds every other": {"50 to 650 °C": "no growth of TiSi2"}, "rev-vdW-DF2, if a metal atom can join or leave the film with one halogen, as at a kink": {"50 to 425 °C": "no growth of TiSi2, with solid SiC favoured", "450 to 500 °C": "no growth of TiSi2, with solid SiC favoured; the precursor by itself deposits more if its residues can form TiC", "525 to 650 °C": "self-limited growth, with solid SiC favoured; the precursor by itself deposits more if its residues can form TiC"}}, "one_simulated_cycle": {"about": "Cycle 100 of rev-vdW-DF2's simulation at 525 °C, on each nm². Only the largest amounts are given.", "doses": [{"dose": "Ti(N(CH3)2)2Cl2", "gases_given_off_less_taken_up": {"CH3NCH2(g)": 0.39, "H2(g)": 0.21, "Ti(N(CH3)2)2Cl2(g)": -0.2, "SiCl2(g)": 0.15, "HCl(g)": 0.031, "TiCl4(g)": 0.018, "HCN(g)": 0.0062}, "left_after_its_purge": {"Si*": 17, "C2*": 7.2, "N*": 0.94}, "change_in_solids": {"TiSi2(s)": 0.18}}, {"dose": "SiH3Cl", "gases_given_off_less_taken_up": {"H2(g)": 1.3, "SiH3Cl(g)": -0.9, "SiCl2(g)": 0.39, "HCl(g)": 0.13, "HCN(g)": 0.0058}, "left_after_its_purge": {"Si*": 17, "C2*": 7.2, "N*": 0.93}, "change_in_solids": {}}], "atoms_still_piling_up_in_each_cycle": {"C": 0.0072}}, "simulated_window_up_to_400_°C": {"rev-vdW-DF2": "none", "r²SCAN+rVV10": "none", "optB88-vdW": "none", "RPBE": "none", "agreement": "No functional has one.", "rev-vdW-DF2, if every adsorbate crowds every other": "none", "rev-vdW-DF2, if the steps whose tops weren't found have no barrier": "none", "rev-vdW-DF2, if a metal atom can join or leave the film with one halogen, as at a kink": "none"}}